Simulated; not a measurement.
{"formula": "Ag2Au3In", "space_group": "Pmmn", "property": "Mössbauer parameters", "of": {"nucleus": "197Au"}, "method": {"name": "r²SCAN", "program": "dft", "known_error": "Those of linear gold(I) were 11 to 38% too small, and those of square-planar gold(III) up to 1.9 mm/s off, most of all where the measured one is near zero."}, "notes": ["Spin–orbit coupling is left out, which can move the gradients at and beside Au and In. In our tests it moved some heavy elements' by next to nothing, and Bi's in Bi₂Se₃ by over half."], "caution": "Some of these results are doubtful; see the notes after them.", "structure": {"origin_choice": 2, "cell": {"a": 4.816, "b": 8.74, "c": 5.136}, "sites": [["Ag", "4e", 0.25, 0.0835, 0.0963], ["Au", "2a", 0.25, 0.25, 0.601], ["Au", "4e", 0.25, 0.5819, 0.5928], ["In", "2b", 0.25, 0.75, 0.0904]], "relaxed_in": "r²SCAN", "starting_structure": "a calculated one from the Alexandria database"}, "values": {"sites": {"Au1": {"isomer_shift_mm_per_s": null, "quadrupole_splitting_mm_per_s": -0.52, "Vzz_1e21_V_per_m2": -4.68, "asymmetry": 0.56, "Vzz_axis": "along b (towards a neighbouring Au)"}, "Au2": {"isomer_shift_mm_per_s": null, "quadrupole_splitting_mm_per_s": 0.62, "Vzz_1e21_V_per_m2": 5.81, "asymmetry": 0.05, "Vzz_axis": "along c"}}}, "ground_state": {"method": "r²SCAN", "program": "dft", "energy_above_hull_meV_per_atom": 48, "magnetic_order": "none"}, "notes_on_the_results": {"notes": ["The parameters are for atoms at rest. Velocities are for the γ ray of 77.3 keV. The splitting has the sign of eQVzz, for the ground level's tabulated quadrupole moment Q of +547 mb (Stone, IAEA, INDC(NDS)-0833, 2021). A site's number counts its element's sites in the structure's order.", "At Au1 the isomer shift comes out as +0.13 mm/s.", "At Au1, a coarser mesh of k-points changes the quadrupole splitting by 0.08 mm/s.", "At Au2 the isomer shift comes out as +0.21 mm/s.", "At Au2, a coarser mesh of k-points changes the quadrupole splitting by 0.12 mm/s.", "By Löwdin's projections in the DFT code, Au1's d orbitals hold 9.75 electrons, and dxy + dx²−y² − (dxz + dyz)/2 − dz² is −0.02, with z along the axis of Vzz; Au2's d orbitals hold 9.76 electrons, and dxy + dx²−y² − (dxz + dyz)/2 − dz² is +0.02, with z along the axis of Vzz. These counts move charge from anions to cations, so they compare only between sites with like neighbours, and to about 0.03 electron. A positive imbalance makes Vzz more positive, but uneven p orbitals, which aren't counted, often outweigh it.", "The isomer shift is against a source in Pt, from the density at the nucleus by a straight line that is fitted to the measured shifts of 12 sites. It misses those by nearly a fifth of their range, so the shift isn't given as a value.", "The remaining notes are on the crystal's structure and ground state.", "Another structure of this formula, one from Alexandria in space group P2/m, lies 6 meV per atom below the crystal."]}, "run_times": {"this_property": ["r²SCAN single point with electric field gradients (12 atoms, 900 k-points): 2.5 min on 4 vCPUs (Intel Xeon).", "r²SCAN single point with electric field gradients on a coarser k-mesh as a check (12 atoms, 392 k-points): 34 s on 4 vCPUs (Intel Xeon).", "r²SCAN single point (12 atoms, 392 k-points): 82 s on 4 vCPUs (Intel Xeon).", "Together these used 18 vCPU-minutes."]}}